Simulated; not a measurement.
{"formula": "Mg12InGa6", "space_group": "R-3", "property": "relaxed structure and formation energy", "method": {"name": "r²SCAN", "program": "dft", "known_error": "On alloys and other crystals with few anions or none in our tests, it missed measured formation enthalpies by 0.05 eV per atom and volumes by 1.5% on average. Its competing phases and elements may have used any of our builds. Put on one zero, their energies agreed within 0.13 meV per atom in nine of ten, but about one magnetic run in fifty ended in another state."}, "notes": ["A learned potential took the relaxation's first steps, and DFT finished it. No distortion of lower symmetry was looked for, except any that an order of spins or orbitals brings, so the crystal may be unstable against one.", "The hull is built from a list of measured and predicted phases of these elements, in the same method. Most of those were relaxed by a learned potential and then loosely by DFT, which in a few left the potential's cell as it was.", "The states at the Fermi level are averaged over about 0.1 eV.", "A label such as Mg1 counts that element's sites, in the structure's order.", "The formation energy is relative to hcp Mg, tetragonal In and α-Ga.", "Our list of phases has no other structure of this formula, so none was compared."], "values": {"formation_energy_eV_per_atom": -0.081, "energy_above_hull_meV_per_atom": 75, "cohesive_energy_eV_per_atom": 2.18, "band_gap_eV": 0.0, "states_at_fermi_level_per_eV_per_atom": 0.35, "unenhanced_sommerfeld_coefficient_mJ_per_K2_per_mol_of_atoms": 0.83, "density_g_per_cm3": 3.61, "volume_Å3_per_atom": 19.99, "magnetic_order": "none", "dimensions_of_bonding": 3, "is_polar": false, "nearest_neighbours_Å": {"Mg–Ga": 2.89, "Mg–In": 3.11}, "neighbours": {"Mg1": "4 Ga at 2.91 to 3.10 Å, 7 Mg at 2.99 to 3.25 Å and 1 In at 3.12 Å [cuboctahedron]", "Mg2": "5 Ga at 2.89 to 3.16 Å, 6 Mg at 2.99 to 3.25 Å and 1 In at 3.11 Å [cuboctahedron]", "In": "12 Mg (6 at 3.11 and 6 at 3.12 Å) [cuboctahedron]", "Ga": "9 Mg at 2.89 to 3.16 Å and 3 Ga (2 at 3.04 and 1 at 3.25 Å) [cuboctahedron]"}, "lowest_mixture_of_other_formulas": [{"formula": "Mg2Ga", "space_group": "P-62c", "share_of_atoms": 0.553, "formation_energy_eV_per_atom": -0.154, "structure_is_from": "the Materials Project"}, {"formula": "Mg6In2Ga", "space_group": "P-62m", "share_of_atoms": 0.237, "formation_energy_eV_per_atom": -0.145, "structure_is_from": "Alexandria"}, {"formula": "MgGa", "space_group": "Cmcm", "share_of_atoms": 0.21, "formation_energy_eV_per_atom": -0.173, "structure_is_by_analogy": true}], "energy_above_that_mixture_meV_per_atom": 75}, "structure": {"cell": {"a": 13.203, "c": 7.549}, "sites": [["Mg", "18f", 0.0047, 0.1386, 0.6623], ["Mg", "18f", 0.0639, 0.5652, 0.6702], ["In", "3a", 0, 0, 0], ["Ga", "18f", 0.0252, 0.2745, 0.3353]], "relaxed_in": "r²SCAN", "before_relaxation": {"source": "a calculated one from the Alexandria database", "space_group": "R-3", "cell": {"a": 13.303, "c": 7.655}, "sites": [["Mg", "18f", 0.0068, 0.1393, 0.6624], ["Mg", "18f", 0.0644, 0.564, 0.6705], ["In", "3a", 0, 0, 0], ["Ga", "18f", 0.0266, 0.2756, 0.3347]]}}, "notes_on_the_results": {"notes": ["No moments survive from a start with parallel spins."]}, "run_times": {"relaxation_and_ground_state": ["The learned potential PET-MAD, first guess at the structure, which DFT may not use (19 atoms): 16 s on 4 vCPUs (AMD EPYC).", "r²SCAN single point (19 atoms, 3×3×3 k-mesh, spin-polarised): 11 s on 4 vCPUs (AMD EPYC).", "r²SCAN single point, 3 runs (19 atoms): from 9 s (112 k-points, spin-polarised, light settings) to 15 s (256 k-points) on 16 vCPUs (Intel Xeon), summing to 33 s.", "r²SCAN relaxation, 2 runs (19 atoms): 20 s (5×5×5 k-mesh, 4 steps) and 59 s (256 k-points, 5 steps) on 16 vCPUs.", "r²SCAN single point with band energies (19 atoms, 135 k-points, bands at 112 k-points): 19 s on 16 vCPUs (Intel Xeon).", "Together these used 37 vCPU-minutes."]}}